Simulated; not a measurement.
{"series": "Capture at the (-1/-2) level of Sc_Hf in Hf₀.₅Zr₀.₅O₂ in hafnia's polar orthorhombic form, with Hf and Zr in alternate (001) planes, alone and with a neighbouring defect", "what_changes": "the neighbour", "about": "These values are gathered from the members' own records, and the series may have further members that aren't given here. A pair of members is compared in the methods that have both. The methods disagree on it if two put it in opposite orders, each by more than any stated margin, and it's otherwise too close to tell if one is within that margin. Signs are counted likewise. A percentage is null where the mean size is within the margin. Agreement between methods doesn't show that they're right.", "quantities": [{"quantity": "the level above the valence band, in eV", "methods_and_checks": ["DFT, in supercells of 120 to 224 sites, with the screened hybrid HSE06, r²SCAN with 1/ε∞ of exact exchange (DD-r²SCAN), the middle-range hybrid HISS and plain r²SCAN. Each has its own band edges and its own curves, along the line between the two charges' minima. A small v is a vacancy. HSE06's levels passed their lab check, missing 55 measured ones, mostly in Si, Ge and GaN, by 0.13 eV on average (10% of the gap), while HISS's and r²SCAN's failed it. HSE06's differences within a host missed by 0.14 eV, nearly their own mean size, its only three in oxides were about 0.4 eV too shallow, and no gate oxide or silicon nitride was checked."], "members": [{"member": "Sc_Hf–v_O", "note": "It lies on site 3 of O's 4 kinds (2 Hf and 2 Zr at a mean 2.19 Å in the crystal). Its own record has further notes.", "HSE06": 5.33, "DD-r²SCAN": 5.71, "HISS": 6.07, "r²SCAN": 4.45}, {"member": "Sc_Hf–H_i", "note": "-1 is never the stable charge. Its own record has further notes.", "HSE06": 3.02, "DD-r²SCAN": 3.34, "HISS": 3.59}, {"member": "F_O–Sc_Hf", "note": "It lies on site 2 of O's 4 kinds (2 Hf and 1 Zr at a mean 2.11 Å in the crystal). -1 is never the stable charge. Its own record has further notes.", "HSE06": 5.46, "DD-r²SCAN": 5.95, "HISS": 6.31}, {"member": "Mg_Hf–Sc_Hf", "note": "-2 is never the stable charge. Its own record has further notes.", "DD-r²SCAN": 2.1, "HISS": 2.5, "r²SCAN": 0.97}, {"member": "Al_Hf–Sc_Hf", "note": "-1 is never the stable charge. Its own record has further notes.", "HSE06": 1.34, "DD-r²SCAN": 1.76, "HISS": 1.91, "r²SCAN": 0.66}, {"member": "Al_Zr–Sc_Hf", "note": "-1 is never the stable charge. Its own record has further notes.", "HSE06": 1.32, "DD-r²SCAN": 1.76, "HISS": 1.92, "r²SCAN": 0.61}, {"member": "Sc_Hf–Si_Hf", "note": "Its own record has further notes.", "HSE06": 4.98, "DD-r²SCAN": 5.33, "HISS": 5.65, "r²SCAN": 4.16}, {"member": "Sc_Hf–Sc_Hf", "note": "-1 is never the stable charge. Its own record has further notes.", "HSE06": 1.03, "r²SCAN": 0.37}, {"member": "Sc_Hf–Ti_Hf", "note": "Its own record has further notes.", "HSE06": 3.93, "DD-r²SCAN": 4.21, "HISS": 4.12, "r²SCAN": 3.5}, {"member": "Ga_Hf–Sc_Hf", "note": "-1 is never the stable charge. Its own record has further notes.", "HSE06": 1.16, "HISS": 1.74, "r²SCAN": 0.5}, {"member": "Sc_Hf–Sr_Hf", "note": "-2 is never the stable charge. Its own record has further notes.", "HSE06": 1.81, "DD-r²SCAN": 1.99, "HISS": 2.37, "r²SCAN": 0.81}, {"member": "Sc_Hf–Y_Hf", "note": "-1 is never the stable charge. Its own record has further notes.", "HSE06": 0.98, "DD-r²SCAN": 1.4, "HISS": 1.55}, {"member": "Sc_Hf–Y_Zr", "note": "-1 is never the stable charge. Its own record has further notes.", "HSE06": 0.99, "DD-r²SCAN": 1.4, "HISS": 1.54, "r²SCAN": 0.34}, {"member": "La_Hf–Sc_Hf", "note": "-1 is never the stable charge. Its own record has further notes.", "HSE06": 1.09, "HISS": 1.54, "r²SCAN": 0.46}, {"member": "Sc_Hf–Ta_Hf", "note": "-2 is never the stable charge. Its own record has further notes.", "HSE06": 5.22, "DD-r²SCAN": 5.56, "HISS": 5.91, "r²SCAN": 4.35}, {"member": "Sc_Hf–W_Hf", "note": "Its own record has further notes.", "HSE06": 4.82, "DD-r²SCAN": 5.16, "HISS": 5.45, "r²SCAN": 4.09}]}, {"quantity": "the mean of the two charges' relaxation energies, in eV", "methods_and_checks": ["DFT, in supercells of 120 to 224 sites, with the screened hybrid HSE06, r²SCAN with 1/ε∞ of exact exchange (DD-r²SCAN), the middle-range hybrid HISS and plain r²SCAN. Each has its own band edges and its own curves, along the line between the two charges' minima. A small v is a vacancy. These missed their lab check: 20 in HSE06, mostly in GaN, were too large by 0.17 eV on average (53% of their mean), as an offset and not a factor, though changes within a host were good to 28%."], "members": [{"member": "Sc_Hf–v_O", "note": "It lies on site 3 of O's 4 kinds (2 Hf and 2 Zr at a mean 2.19 Å in the crystal). Its own record has further notes. HSE06's, DD-r²SCAN's, HISS's and r²SCAN's rest on an extended curve.", "HSE06": 0.75, "DD-r²SCAN": 0.8, "HISS": 0.84, "r²SCAN": 0.66}, {"member": "Sc_Hf–H_i", "note": "-1 is never the stable charge. Its own record has further notes.", "DD-r²SCAN": 2.77}, {"member": "F_O–Sc_Hf", "note": "It lies on site 2 of O's 4 kinds (2 Hf and 1 Zr at a mean 2.11 Å in the crystal). -1 is never the stable charge. Its own record has further notes. HSE06's rests on an extended curve.", "HSE06": 1.0, "HISS": 1.19}, {"member": "Mg_Hf–Sc_Hf", "note": "-2 is never the stable charge. Its own record has further notes. HSE06's, DD-r²SCAN's, HISS's and r²SCAN's rest on an extended curve. In r²SCAN the relaxation energy of Mg_Hf–Sc_Hf(-1) is from a calculated point that the curves leave out, where the carrier has partly spread.", "HSE06": 3.62, "DD-r²SCAN": 3.68, "HISS": 4.33}, {"member": "Al_Hf–Sc_Hf", "note": "-1 is never the stable charge. Its own record has further notes. r²SCAN's rests on an extended curve.", "HSE06": 1.47, "DD-r²SCAN": 1.52, "HISS": 1.66, "r²SCAN": 1.25}, {"member": "Al_Zr–Sc_Hf", "note": "-1 is never the stable charge. Its own record has further notes. HSE06's and r²SCAN's rest on an extended curve.", "HSE06": 1.46, "DD-r²SCAN": 1.52, "HISS": 1.65, "r²SCAN": 1.21}, {"member": "Sc_Hf–Si_Hf", "note": "Its own record has further notes. HSE06's, DD-r²SCAN's, HISS's and r²SCAN's rest on an extended curve.", "HISS": 2.26, "r²SCAN": 1.71}, {"member": "Sc_Hf–Sc_Hf", "note": "-1 is never the stable charge. Its own record has further notes. HSE06's and r²SCAN's rest on an extended curve.", "HSE06": 1.22, "DD-r²SCAN": 1.29, "r²SCAN": 0.89}, {"member": "Sc_Hf–Ti_Hf", "note": "Its own record has further notes.", "DD-r²SCAN": 1.16, "HISS": 1.26}, {"member": "Ga_Hf–Sc_Hf", "note": "-1 is never the stable charge. Its own record has further notes. HSE06's and r²SCAN's rest on an extended curve.", "HSE06": 1.32, "DD-r²SCAN": 1.39, "HISS": 1.54, "r²SCAN": 1.05}, {"member": "Sc_Hf–Sr_Hf", "note": "-2 is never the stable charge. Its own record has further notes. HSE06's, HISS's and r²SCAN's rest on an extended curve.", "HSE06": 3.26, "DD-r²SCAN": 3.33, "HISS": 3.83, "r²SCAN": 2.65}, {"member": "Sc_Hf–Y_Hf", "note": "-1 is never the stable charge. Its own record has further notes. HSE06's and r²SCAN's rest on an extended curve.", "HSE06": 1.19, "DD-r²SCAN": 1.25, "HISS": 1.41, "r²SCAN": 0.94}, {"member": "Sc_Hf–Y_Zr", "note": "-1 is never the stable charge. Its own record has further notes. HSE06's, DD-r²SCAN's and r²SCAN's rest on an extended curve.", "HSE06": 1.21, "DD-r²SCAN": 1.29, "HISS": 1.4, "r²SCAN": 0.9}, {"member": "La_Hf–Sc_Hf", "note": "-1 is never the stable charge. Its own record has further notes. HSE06's and r²SCAN's rest on an extended curve.", "HSE06": 1.41, "HISS": 1.59}, {"member": "Sc_Hf–Ta_Hf", "note": "-2 is never the stable charge. Its own record has further notes. r²SCAN's rests on an extended curve.", "HSE06": 0.79, "DD-r²SCAN": 0.85, "HISS": 0.92, "r²SCAN": 0.64}, {"member": "Sc_Hf–W_Hf", "note": "Its own record has further notes. HSE06's, DD-r²SCAN's and r²SCAN's rest on an extended curve.", "HSE06": 1.32, "DD-r²SCAN": 1.39}]}, {"quantity": "the classical barrier to capturing an electron, in eV, where the level is in the gap and the curves give one under 2.5", "methods_and_checks": ["DFT, in supercells of 120 to 224 sites, with the screened hybrid HSE06, r²SCAN with 1/ε∞ of exact exchange (DD-r²SCAN), the middle-range hybrid HISS and plain r²SCAN. Each has its own band edges and its own curves, along the line between the two charges' minima. A small v is a vacancy. These missed their lab check: half of 16 in HSE06 were 0.12 to 2.3 eV where the measured activation energy is under 0.09, so a high one doesn't show that the real capture is slow."], "members": [{"member": "Sc_Hf–v_O", "note": "It lies on site 3 of O's 4 kinds (2 Hf and 2 Zr at a mean 2.19 Å in the crystal). Its own record has further notes. DD-r²SCAN's, HISS's and r²SCAN's rest on an extended curve.", "HSE06": 0.07, "DD-r²SCAN": 0.01, "HISS": 0.05}, {"member": "Sc_Hf–H_i", "note": "-1 is never the stable charge. Its own record has further notes."}, {"member": "F_O–Sc_Hf", "note": "It lies on site 2 of O's 4 kinds (2 Hf and 1 Zr at a mean 2.11 Å in the crystal). -1 is never the stable charge. Its own record has further notes."}, {"member": "Mg_Hf–Sc_Hf", "note": "-2 is never the stable charge. Its own record has further notes. HSE06's, DD-r²SCAN's, HISS's and r²SCAN's rest on an extended curve.", "HSE06": 0.04, "DD-r²SCAN": 0.0, "HISS": 0.06, "r²SCAN": 0.02}, {"member": "Al_Hf–Sc_Hf", "note": "-1 is never the stable charge. Its own record has further notes."}, {"member": "Al_Zr–Sc_Hf", "note": "-1 is never the stable charge. Its own record has further notes."}, {"member": "Sc_Hf–Si_Hf", "note": "Its own record has further notes. HSE06's, DD-r²SCAN's, HISS's and r²SCAN's rest on an extended curve."}, {"member": "Sc_Hf–Sc_Hf", "note": "-1 is never the stable charge. Its own record has further notes."}, {"member": "Sc_Hf–Ti_Hf", "note": "Its own record has further notes. r²SCAN's rests on an extended curve.", "HSE06": 0.08, "r²SCAN": 0.0}, {"member": "Ga_Hf–Sc_Hf", "note": "-1 is never the stable charge. Its own record has further notes."}, {"member": "Sc_Hf–Sr_Hf", "note": "-2 is never the stable charge. Its own record has further notes. HSE06's and HISS's rest on an extended curve.", "HSE06": 0.01, "HISS": 0.01}, {"member": "Sc_Hf–Y_Hf", "note": "-1 is never the stable charge. Its own record has further notes."}, {"member": "Sc_Hf–Y_Zr", "note": "-1 is never the stable charge. Its own record has further notes."}, {"member": "La_Hf–Sc_Hf", "note": "-1 is never the stable charge. Its own record has further notes."}, {"member": "Sc_Hf–Ta_Hf", "note": "-2 is never the stable charge. Its own record has further notes.", "HSE06": 0.04, "DD-r²SCAN": 0.0, "HISS": 0.03}, {"member": "Sc_Hf–W_Hf", "note": "Its own record has further notes. HSE06's, DD-r²SCAN's, HISS's and r²SCAN's rest on an extended curve.", "HSE06": 0.06, "DD-r²SCAN": 0.01, "HISS": 0.04}]}, {"quantity": "the classical barrier to capturing a hole, in eV, where the level is in the gap and the curves give one under 2.5", "methods_and_checks": ["DFT, in supercells of 120 to 224 sites, with the screened hybrid HSE06, r²SCAN with 1/ε∞ of exact exchange (DD-r²SCAN), the middle-range hybrid HISS and plain r²SCAN. Each has its own band edges and its own curves, along the line between the two charges' minima. A small v is a vacancy. These missed their lab check: half of 16 in HSE06 were 0.12 to 2.3 eV where the measured activation energy is under 0.09, so a high one doesn't show that the real capture is slow."], "members": [{"member": "Sc_Hf–v_O", "note": "It lies on site 3 of O's 4 kinds (2 Hf and 2 Zr at a mean 2.19 Å in the crystal). Its own record has further notes. HSE06's is over 2.5."}, {"member": "Sc_Hf–H_i", "note": "-1 is never the stable charge. Its own record has further notes."}, {"member": "F_O–Sc_Hf", "note": "It lies on site 2 of O's 4 kinds (2 Hf and 1 Zr at a mean 2.11 Å in the crystal). -1 is never the stable charge. Its own record has further notes. HSE06's is over 2.5."}, {"member": "Mg_Hf–Sc_Hf", "note": "-2 is never the stable charge. Its own record has further notes."}, {"member": "Al_Hf–Sc_Hf", "note": "-1 is never the stable charge. Its own record has further notes. DD-r²SCAN's, HISS's and r²SCAN's rest on an extended curve.", "HSE06": 0.0, "DD-r²SCAN": 0.03, "HISS": 0.02, "r²SCAN": 0.05}, {"member": "Al_Zr–Sc_Hf", "note": "-1 is never the stable charge. Its own record has further notes. HSE06's, DD-r²SCAN's, HISS's and r²SCAN's rest on an extended curve.", "HSE06": 0.0, "DD-r²SCAN": 0.02, "HISS": 0.01, "r²SCAN": 0.06}, {"member": "Sc_Hf–Si_Hf", "note": "Its own record has further notes. HSE06's is not found, as the level stops moving."}, {"member": "Sc_Hf–Sc_Hf", "note": "-1 is never the stable charge. Its own record has further notes. HSE06's, DD-r²SCAN's, HISS's and r²SCAN's rest on an extended curve.", "HSE06": 0.0, "DD-r²SCAN": 0.01, "HISS": 0.01, "r²SCAN": 0.05}, {"member": "Sc_Hf–Ti_Hf", "note": "Its own record has further notes."}, {"member": "Ga_Hf–Sc_Hf", "note": "-1 is never the stable charge. Its own record has further notes. HSE06's, DD-r²SCAN's, HISS's and r²SCAN's rest on an extended curve.", "HSE06": 0.0, "DD-r²SCAN": 0.01, "HISS": 0.01, "r²SCAN": 0.05}, {"member": "Sc_Hf–Sr_Hf", "note": "-2 is never the stable charge. Its own record has further notes.", "DD-r²SCAN": 0.08}, {"member": "Sc_Hf–Y_Hf", "note": "-1 is never the stable charge. Its own record has further notes. HSE06's, DD-r²SCAN's, HISS's and r²SCAN's rest on an extended curve.", "HSE06": 0.0, "DD-r²SCAN": 0.01, "HISS": 0.01, "r²SCAN": 0.06}, {"member": "Sc_Hf–Y_Zr", "note": "-1 is never the stable charge. Its own record has further notes. HSE06's, DD-r²SCAN's, HISS's and r²SCAN's rest on an extended curve.", "HSE06": 0.0, "DD-r²SCAN": 0.01, "HISS": 0.01, "r²SCAN": 0.06}, {"member": "La_Hf–Sc_Hf", "note": "-1 is never the stable charge. Its own record has further notes. HSE06's, DD-r²SCAN's, HISS's and r²SCAN's rest on an extended curve.", "HSE06": 0.0, "DD-r²SCAN": 0.01, "HISS": 0.0, "r²SCAN": 0.06}, {"member": "Sc_Hf–Ta_Hf", "note": "-2 is never the stable charge. Its own record has further notes. HSE06's is over 2.5."}, {"member": "Sc_Hf–W_Hf", "note": "Its own record has further notes. HSE06's is over 2.5."}]}]}